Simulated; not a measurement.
{"series": "On fluorinated β-Ga₂O₃(010), with 11.6 F per nm², one Ga atom takes one HCOO after another", "what_changes": "their number", "about": "These values are gathered from the members' own records, and the series may have further members that aren't given here. A pair of members is compared in the methods that have both. The methods disagree on it if two put it in opposite orders, each by more than any stated margin, and it's otherwise too close to tell if one is within that margin. Signs are counted likewise. A percentage is null where the mean size is within the margin. Agreement between methods doesn't show that they're right.", "quantities": [{"quantity": "the energy to take up the last ligand from its acid, in eV", "methods_and_checks": ["A model of a step in thermal atomic layer etching. Materials and reagents are varied systematically, so this pair needn't be a known or workable etch. Each value is the energy of its equation's right side less the left, so a large positive one is a very unfavourable step. What isn't in square brackets is a gas. Each gas is the one written molecule, though some would condense or form dimers, as those of Al and Ga do strongly. Plane-wave PAW DFT, with no zero-point terms. Learned potentials proposed the structures, r²SCAN+rVV10 converged them, and any other method is a single point on those. RPBE has no dispersion term, so can put a state that dispersion binds, as it does a large adsorbed molecule, far too high. This sort missed our check against the temperatures at which chlorosilanes and TiCl₄ begin to etch fluoride powders, which tests only an order. Over 17 cases, the energy of an atom's whole removal from one flat face in r²SCAN+rVV10 put 28 of 38 like pairs (74%) in the measured order, where the mark was 75% and chance gives 50%. Those cases rest on seven slabs, and no other ligand or sort of surface was tested. With two or more ligands on the atom, one search alone can miss a far lower form. "], "members": [{"member": "1", "note": "[surface] + HCOOH → [Ga with 1 HCOO] + HF. The whole face can rebuild to a lower form.", "r²SCAN+rVV10": -1.06, "HSE06-D3(BJ)": -1.03, "rev-vdW-DF2": -0.89, "RPBE": -0.48, "ωB97M-V": -1.07}, {"member": "2", "note": "[Ga with 1 HCOO] + HCOOH → [Ga with 2 HCOO] + HF. The whole face can rebuild to a lower form.", "r²SCAN+rVV10": -0.5, "HSE06-D3(BJ)": -0.48, "rev-vdW-DF2": -0.37, "RPBE": 0.08, "ωB97M-V": -0.5}, {"member": "3", "note": "[Ga with 2 HCOO] + HCOOH → [Ga with 3 HCOO] + HF. By a learned potential, the surface with 3 HCOO on its Ga atom and 3 F fewer is metastable by about 0.9 eV. The whole face can rebuild to a lower form.", "r²SCAN+rVV10": 0.09, "HSE06-D3(BJ)": 0.12, "rev-vdW-DF2": 0.17, "RPBE": 0.6, "ωB97M-V": 0.1}], "agreement": {"margin": 0.03, "all methods but RPBE": {"on_each_member's_sign": {"agree": 3, "disagree": 0}, "on_each_pair's_order": {"agree": 3, "disagree": 0}}, "all methods": {"on_each_member's_sign": {"agree": 2, "disagree": 1}, "on_each_pair's_order": {"agree": 3, "disagree": 0}}, "HSE06-D3(BJ) against r²SCAN+rVV10": {"on_each_member's_sign": {"agree": 3, "disagree": 0}, "on_each_pair's_order": {"agree": 3, "disagree": 0}, "mean_difference": 0.0267, "mean_absolute_difference_as_percent_of_the_mean_size": 4.8, "mean_absolute_difference_in_changes_between_members_as_percent_of_their_mean_size": 0.9}, "rev-vdW-DF2 against r²SCAN+rVV10": {"on_each_member's_sign": {"agree": 3, "disagree": 0}, "on_each_pair's_order": {"agree": 3, "disagree": 0}, "mean_difference": 0.127, "mean_absolute_difference_as_percent_of_the_mean_size": 23.0, "mean_absolute_difference_in_changes_between_members_as_percent_of_their_mean_size": 7.8}, "ωB97M-V against r²SCAN+rVV10": {"on_each_member's_sign": {"agree": 3, "disagree": 0}, "on_each_pair's_order": {"agree": 3, "disagree": 0}, "mean_difference": 0.0, "mean_absolute_difference_as_percent_of_the_mean_size": 1.2, "mean_absolute_difference_in_changes_between_members_as_percent_of_their_mean_size": 1.7}, "RPBE against r²SCAN+rVV10": {"on_each_member's_sign": {"agree": 2, "disagree": 1}, "on_each_pair's_order": {"agree": 3, "disagree": 0}, "mean_difference": 0.557, "mean_absolute_difference_as_percent_of_the_mean_size": 101.2, "mean_absolute_difference_in_changes_between_members_as_percent_of_their_mean_size": 6.1}}}, {"quantity": "the energy for the atom to leave with its ligands, in eV", "methods_and_checks": ["A model of a step in thermal atomic layer etching. Materials and reagents are varied systematically, so this pair needn't be a known or workable etch. Each value is the energy of its equation's right side less the left, so a large positive one is a very unfavourable step. What isn't in square brackets is a gas. Each gas is the one written molecule, though some would condense or form dimers, as those of Al and Ga do strongly. Plane-wave PAW DFT, with no zero-point terms. Learned potentials proposed the structures, r²SCAN+rVV10 converged them, and any other method is a single point on those. RPBE has no dispersion term, so can put a state that dispersion binds, as it does a large adsorbed molecule, far too high. This sort missed our check against the temperatures at which chlorosilanes and TiCl₄ begin to etch fluoride powders, which tests only an order. Over 17 cases, the energy of an atom's whole removal from one flat face in r²SCAN+rVV10 put 28 of 38 like pairs (74%) in the measured order, where the mark was 75% and chance gives 50%. Those cases rest on seven slabs, and no other ligand or sort of surface was tested. With two or more ligands on the atom, one search alone can miss a far lower form. "], "members": [{"member": "1", "note": "[Ga with 1 HCOO] → [vacancy] + GaF₂(HCOO). In r²SCAN+rVV10 the vacancy can heal by 1.2 eV. The whole face can rebuild to a lower form.", "r²SCAN+rVV10": 5.56, "HSE06-D3(BJ)": 4.95, "rev-vdW-DF2": 4.49, "RPBE": 2.43, "ωB97M-V": 5.53}, {"member": "2", "note": "[Ga with 2 HCOO] → [vacancy] + GaF(HCOO)₂. In r²SCAN+rVV10 the vacancy can heal by 1.2 eV. The whole face can rebuild to a lower form.", "r²SCAN+rVV10": 5.92, "HSE06-D3(BJ)": 5.33, "rev-vdW-DF2": 4.78, "RPBE": 2.39, "ωB97M-V": 5.91}, {"member": "3", "note": "[Ga with 3 HCOO] → [vacancy] + Ga(HCOO)₃. By a learned potential, the surface with 3 HCOO on its Ga atom and 3 F fewer is metastable by about 0.9 eV. In r²SCAN+rVV10 the vacancy can heal by 1.2 eV. The whole face can rebuild to a lower form.", "r²SCAN+rVV10": 5.72, "HSE06-D3(BJ)": 5.15, "rev-vdW-DF2": 4.55, "RPBE": 1.91, "ωB97M-V": 5.72}], "agreement": {"margin": 0.03, "all methods but RPBE": {"on_each_member's_sign": {"agree": 3, "disagree": 0}, "on_each_pair's_order": {"agree": 3, "disagree": 0}}, "all methods": {"on_each_member's_sign": {"agree": 3, "disagree": 0}, "on_each_pair's_order": {"agree": 1, "disagree": 2}}, "HSE06-D3(BJ) against r²SCAN+rVV10": {"on_each_member's_sign": {"agree": 3, "disagree": 0}, "on_each_pair's_order": {"agree": 3, "disagree": 0}, "mean_difference": -0.59, "mean_absolute_difference_as_percent_of_the_mean_size": 10.3, "mean_absolute_difference_in_changes_between_members_as_percent_of_their_mean_size": 11.1}, "rev-vdW-DF2 against r²SCAN+rVV10": {"on_each_member's_sign": {"agree": 3, "disagree": 0}, "on_each_pair's_order": {"agree": 3, "disagree": 0}, "mean_difference": -1.13, "mean_absolute_difference_as_percent_of_the_mean_size": 19.7, "mean_absolute_difference_in_changes_between_members_as_percent_of_their_mean_size": 27.8}, "ωB97M-V against r²SCAN+rVV10": {"on_each_member's_sign": {"agree": 3, "disagree": 0}, "on_each_pair's_order": {"agree": 3, "disagree": 0}, "mean_difference": -0.0133, "mean_absolute_difference_as_percent_of_the_mean_size": 0.2, "mean_absolute_difference_in_changes_between_members_as_percent_of_their_mean_size": 8.3}, "RPBE against r²SCAN+rVV10": {"on_each_member's_sign": {"agree": 3, "disagree": 0}, "on_each_pair's_order": {"agree": 1, "disagree": 2}, "mean_difference": -3.49, "mean_absolute_difference_as_percent_of_the_mean_size": 60.9, "mean_absolute_difference_in_changes_between_members_as_percent_of_their_mean_size": 188.9}}}, {"quantity": "the energy of the whole removal from this site, in eV", "methods_and_checks": ["A model of a step in thermal atomic layer etching. Materials and reagents are varied systematically, so this pair needn't be a known or workable etch. Each value is the energy of its equation's right side less the left, so a large positive one is a very unfavourable step. What isn't in square brackets is a gas. Each gas is the one written molecule, though some would condense or form dimers, as those of Al and Ga do strongly. Plane-wave PAW DFT, with no zero-point terms. Learned potentials proposed the structures, r²SCAN+rVV10 converged them, and any other method is a single point on those. RPBE has no dispersion term, so can put a state that dispersion binds, as it does a large adsorbed molecule, far too high. This sort missed our check against the temperatures at which chlorosilanes and TiCl₄ begin to etch fluoride powders, which tests only an order. Over 17 cases, the energy of an atom's whole removal from one flat face in r²SCAN+rVV10 put 28 of 38 like pairs (74%) in the measured order, where the mark was 75% and chance gives 50%. Those cases rest on seven slabs, and no other ligand or sort of surface was tested. With two or more ligands on the atom, one search alone can miss a far lower form. "], "members": [{"member": "1", "note": "[surface] + HCOOH → [vacancy] + GaF₂(HCOO) + HF. In r²SCAN+rVV10 the vacancy can heal by 1.2 eV. The whole face can rebuild to a lower form.", "r²SCAN+rVV10": 4.5, "HSE06-D3(BJ)": 3.92, "rev-vdW-DF2": 3.6, "RPBE": 1.95, "ωB97M-V": 4.46}, {"member": "2", "note": "[surface] + 2 HCOOH → [vacancy] + GaF(HCOO)₂ + 2 HF. In r²SCAN+rVV10 the vacancy can heal by 1.2 eV. The whole face can rebuild to a lower form.", "r²SCAN+rVV10": 4.36, "HSE06-D3(BJ)": 3.82, "rev-vdW-DF2": 3.51, "RPBE": 1.99, "ωB97M-V": 4.34}, {"member": "3", "note": "[surface] + 3 HCOOH → [vacancy] + Ga(HCOO)₃ + 3 HF. In r²SCAN+rVV10 the vacancy can heal by 1.2 eV. The whole face can rebuild to a lower form.", "r²SCAN+rVV10": 4.24, "HSE06-D3(BJ)": 3.76, "rev-vdW-DF2": 3.46, "RPBE": 2.11, "ωB97M-V": 4.25}], "agreement": {"margin": 0.03, "all methods but RPBE": {"on_each_member's_sign": {"agree": 3, "disagree": 0}, "on_each_pair's_order": {"agree": 3, "disagree": 0}}, "all methods": {"on_each_member's_sign": {"agree": 3, "disagree": 0}, "on_each_pair's_order": {"agree": 0, "disagree": 3}}, "HSE06-D3(BJ) against r²SCAN+rVV10": {"on_each_member's_sign": {"agree": 3, "disagree": 0}, "on_each_pair's_order": {"agree": 3, "disagree": 0}, "mean_difference": -0.533, "mean_absolute_difference_as_percent_of_the_mean_size": 12.2, "mean_absolute_difference_in_changes_between_members_as_percent_of_their_mean_size": 38.5}, "rev-vdW-DF2 against r²SCAN+rVV10": {"on_each_member's_sign": {"agree": 3, "disagree": 0}, "on_each_pair's_order": {"agree": 3, "disagree": 0}, "mean_difference": -0.843, "mean_absolute_difference_as_percent_of_the_mean_size": 19.3, "mean_absolute_difference_in_changes_between_members_as_percent_of_their_mean_size": 46.2}, "ωB97M-V against r²SCAN+rVV10": {"on_each_member's_sign": {"agree": 3, "disagree": 0}, "on_each_pair's_order": {"agree": 3, "disagree": 0}, "mean_difference": -0.0167, "mean_absolute_difference_as_percent_of_the_mean_size": 0.5, "mean_absolute_difference_in_changes_between_members_as_percent_of_their_mean_size": 19.2}, "RPBE against r²SCAN+rVV10": {"on_each_member's_sign": {"agree": 3, "disagree": 0}, "on_each_pair's_order": {"agree": 0, "disagree": 3}, "mean_difference": -2.35, "mean_absolute_difference_as_percent_of_the_mean_size": 53.8, "mean_absolute_difference_in_changes_between_members_as_percent_of_their_mean_size": 161.5}}}]}